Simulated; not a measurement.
{"formula": "SrGaTaO5", "space_group": "C2/c", "property": "lattice thermal conductivity", "of": {"temperature_K": 300}, "method": {"name": "the phonons' Boltzmann equation with three-phonon, four-phonon and isotope scattering, and wave-like tunnelling between branches, on forces from r²SCAN", "program": "The DFT code, phono3py 4.13 and FourPhonon 1.3, with our own scripts for the force constants", "known_error": "In our test of r²SCAN near 300 K on 44 crystals that are bonded in three dimensions, it lay typically 13% above single crystals' measured values and 50% above polycrystals', and one in ten was off by a factor of 2."}, "notes": ["The crystal is taken as perfectly ordered, and any mixing of its elements on one kind of site, as in a solid solution, would usually lower the conductivity, and greatly if their masses differ widely.", "The conductivity is a mean over directions, for the perfect lattice as it is at 0 K, whether or not that survives to this temperature.", "The force constants were fitted to the forces in 86 randomly displaced supercells, with Born charges found by perturbation theory with r²SCAN.", "The strongest bonds set the cubic forces' share, which says little of a loosely held atom.", "The carriers' medians are weighted by the heat that each mode carries, and that of the free path needn't be the product of the other two. These medians follow whichever modes still carry the heat, so more scattering can raise them.", "Branches are counted from the lowest at each wavevector.", "The phonons' mesh has 490 wavevectors, and a listed mode's share of the heat is that of all its equivalent wavevectors together. The modes nearest Γ also stand for the longer waves that the mesh misses, so their shares, and those of the lowest frequencies, depend on the mesh.", "Tunnelling between branches is in the conductivity, and is left out of the shares of the heat and of the medians.", "Wavevectors q are in the reciprocal axes of the conventional cell.", "The values leave out spin–orbit coupling.", "The remaining notes are on the crystal's structure and ground state.", "In a wide-gap oxide of Ti, V, Nb, Ta, Mo or W, the gap in r²SCAN is typically 0 to 15% below the measured edge of absorption, by our tests."], "structure": {"cell": {"a": 6.912, "b": 9.239, "c": 7.482, "beta": 113.98}, "sites": [["Sr", "4e", 0, 0.3301, 0.25], ["Ga", "4e", 0, 0.6864, 0.25], ["Ta", "4a", 0, 0, 0], ["O", "4e", 0, 0.062, 0.25], ["O", "8f", 0.0961, 0.2008, 0.5999], ["O", "8f", 0.2003, 0.4402, 0.9129]], "relaxed_in": "r²SCAN", "starting_structure": "a calculated one from the Alexandria database"}, "values": {"conductivity_W_per_m_K": 4.0, "conductivity_by_axis_W_per_m_K": {"a": 4.3, "b": 3.0, "c": 4.2}, "principal_conductivities_W_per_m_K": [3.0, 3.8, 5.3], "isotopically_pure_conductivity_W_per_m_K": 4.0, "conductivity_in_100_nm_grains_W_per_m_K": 3.0, "conductivity_by_axis_within_one_100_nm_grain_W_per_m_K": {"a": 3.2, "b": 2.3, "c": 3.2}, "frequency_below_which_heat_is_carried_in_100_nm_grains_cm-1": {"50%": 79, "90%": 326}, "percent_of_heat_by_the_lowest_three_branches_in_100_nm_grains": 49, "lattice_thermal_diffusivity_mm2_per_s": 1.7, "isochoric_heat_capacity_MJ_per_m3_K": 2.34, "heat_carriers": {"median_free_path_nm": 19, "median_speed_km_per_s": 2.8, "median_lifetime_ps": 5.8, "percent_of_heat_capacity_that_carries_half_the_heat": 0.89}, "frequency_below_which_heat_is_carried_cm-1": {"50%": 53, "90%": 255}, "percent_of_heat_by_frequency_cm-1": {"0 to 50": 48, "50 to 100": 23, "100 to 150": 10, "150 to 200": 6, "200 to 250": 2, "250 to 300": 2, "300 to 350": 2, "350 to 400": 2, "over 400": 4}, "percent_of_heat_by_branch": {"1": 17, "2": 28, "3": 16, "4": 5, "5": 5, "6": 3, "7 to 48": 25}, "modes_that_carry_the_most_heat": [{"branch": 2, "at": "q = (0, 0, 1/7)", "equivalent_wavevectors": 2, "frequency_cm-1": 26, "speed_km_per_s": 4.8, "lifetime_ps": 60, "percent_of_heat": 5.2}, {"branch": 2, "at": "q = (1/7, 0, −1/7)", "equivalent_wavevectors": 2, "frequency_cm-1": 28, "speed_km_per_s": 5.3, "lifetime_ps": 24, "percent_of_heat": 2.7}, {"branch": 3, "at": "q = (0, 0, 1/7)", "equivalent_wavevectors": 2, "frequency_cm-1": 42, "speed_km_per_s": 5.6, "lifetime_ps": 23, "percent_of_heat": 2.6}, {"branch": 3, "at": "q = (1/7, 0, −1/7)", "equivalent_wavevectors": 2, "frequency_cm-1": 38, "speed_km_per_s": 5.3, "lifetime_ps": 24, "percent_of_heat": 2.6}, {"branch": 2, "at": "q = (0, 1/5, 0)", "equivalent_wavevectors": 2, "frequency_cm-1": 22, "speed_km_per_s": 2.9, "lifetime_ps": 69, "percent_of_heat": 2.4}, {"branch": 3, "at": "q = (0, 1/5, 0)", "equivalent_wavevectors": 2, "frequency_cm-1": 46, "speed_km_per_s": 6.2, "lifetime_ps": 15, "percent_of_heat": 2.4}, {"branch": 2, "at": "q = (0, 1/5, 1/7)", "equivalent_wavevectors": 4, "frequency_cm-1": 35, "speed_km_per_s": 3.7, "lifetime_ps": 24, "percent_of_heat": 2.2}, {"branch": 2, "at": "q = (1/7, 1/5, 0)", "equivalent_wavevectors": 4, "frequency_cm-1": 38, "speed_km_per_s": 3.5, "lifetime_ps": 23, "percent_of_heat": 1.9}], "heat_capacity_weighted_anharmonic_linewidth_percent_of_frequency": 2.6, "cubic_forces_at_classical_thermal_displacements_percent_of_harmonic": 16, "four_phonon_percent_of_heat_carrying_phonons_scattering": 10, "tunnelling_percent_of_conductivity": 11}, "ground_state": {"method": "r²SCAN", "program": "dft", "energy_above_hull_meV_per_atom": 0, "magnetic_order": "none"}, "notes_on_the_results": {"notes": ["The direction of the lowest principal value lies along b.", "The conductivity would be 12% higher without four-phonon scattering, and 1% lower in the relaxation-time approximation.", "Our own correction for the longest sound waves, which phono3py's mesh samples poorly, gives 13% of the conductivity.", "The grains' walls are taken to scatter every phonon. The conductivity in grains includes 0.43 W/(m K) of tunnelling, which was calculated again with the walls' scattering added to the modes' widths. The values by axis within one grain include tunnelling.", "Tunnelling isn't calculated again for the mean values without four-phonon scattering and with one isotope of each element, but is held at 0.43 W/(m K).", "By the fitted force constants, the lowest optical mode at Γ is 65 cm⁻¹, moving the atoms mostly along c, with 66% of its kinetic energy on Sr and 25% on Ta; and the lowest mode of the waves that double the cell, at q = (1/2, 1/2, 0), is 38 cm⁻¹, moving the atoms mostly along c, with 42% of its kinetic energy on Sr and 42% on Ta. Under 40 cm⁻¹ the fit can be off by tens of cm⁻¹, and can hide a weak instability. A mode can be low because its atoms are heavy, so these shares needn't show which atom is held most loosely.", "A separate calculation of its harmonic spectrum, by frozen waves, found no imaginary mode at its own wavevectors."]}, "run_times": {"this_property": ["Drawing of randomly displaced supercells: 2 s on 4 vCPUs (Intel Xeon).", "r²SCAN single point, 72 runs: from 8 s (80 atoms, 4 k-points) to 22 s (80 atoms, 9 k-points) on 16 vCPUs (AMD EPYC), summing to 15 min.", "r²SCAN single point, 18 runs: from 9 s (48 atoms, 4 k-points) to 21 s (64 atoms, 4 k-points) on 4 vCPUs (AMD EPYC), summing to 4.8 min.", "r²SCAN DFPT permittivity and Born charges with their ground state (16 atoms, 45 k-points, further k-points of its own for the field's response): 22 s on 16 vCPUs (AMD EPYC).", "phono3py and FourPhonon, phonon Boltzmann transport with three-phonon scattering and randomly sampled four-phonon processes, after a fit of force constants to given forces (16 atoms, 490 three-phonon q-points): 7.6 min on 16 vCPUs (AMD EPYC).", "Together these used 6.4 vCPU-hours."]}}